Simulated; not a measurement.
{"formula": "Rb3Li2ZnF9", "space_group": "P-3m1", "property": "orbital make-up of the electronic states", "method": {"name": "r²SCAN, with Löwdin's projections of the states", "program": "our DFT code", "known_error": "In our tests on 61 crystals, our DFT code and VASP agreed within 0.05 eV on a centre and 1 point on a share nine times in ten, but another choice of orbitals often changes a share by 10 to 60% of itself, and typically moves a centre by 0.1 eV, or by 0.3 for an early metal's d and 0.7 for a metal's p."}, "notes": ["Our DFT code projects the states on free atoms' orbitals, made orthogonal by Löwdin's method, and our own script averages over energy, so counts and shares are approximate.", "A shell's centre is the mean energy of the middle 80% of its filled states, over all its element's atoms, and its marks are the means around their 10% and 90% points. Its count includes its share of the bonds, so a formally empty shell has one too.", "What a shell has below the lowest energy that is counted, as in the 2s bands of N, O and F, is left out, so its count can be short.", "In our tests against measurement (in arXiv:1505.05245 and arXiv:2007.11150), r²SCAN put the d states of Zn and Cd 1.6 to 3.2 eV too high.", "Energies are from the Fermi level, and states are counted down to −12 eV, or −17 for Rb 4p and Zn 3d. A shell may have gaps between its marks, so its centre is a mean and needn't be a level. Weight in a distant band can pull a mark far out, and the centre too.", "Densities of states are of both spins, and are converged to about 5%, except beside narrow peaks and in dips. Those at the Fermi level are averaged over about 0.1 eV, so beside a steep edge they take in its tail.", "The empty d shell of Rb isn't projected on, though those of Ca, Sr and Ba are. So the other atoms' figures take in part of that weight, and can read up to about a fifth higher than they would beside one of those three.", "The rest of the states lies in shells that aren't named, such as most elements' outer s, or in no orbital, as between the atoms. Most metals' empty p shells aren't projected on, so their neighbours' counts and shares take in part of that weight.", "These states are calculated without spin–orbit coupling, which would split Rb 4p.", "The remaining notes are on the crystal's structure and ground state.", "Without a U, r²SCAN can turn an insulating oxide or halide with moments into a metal.", "r²SCAN can give a metal moments that are too large, or that the real one lacks, and can choose the wrong order."], "caution": "The crystal's structure or ground state is in some doubt; see the notes after the results.", "values": {"filled_shells": {"Rb 4p": {"electrons_per_atom": 6.0, "centre_eV": -6.62, "lower_mark_eV": -6.9, "upper_mark_eV": -5.9}, "Zn 3d": {"electrons_per_atom": 9.6, "centre_eV": -5.59, "lower_mark_eV": -6.5, "upper_mark_eV": -3.4}, "F 2p": {"electrons_per_atom": 5.7, "centre_eV": -1.43, "lower_mark_eV": -3.6, "upper_mark_eV": -0.4}}, "states_at_the_fermi_level_per_eV_per_atom": 0.49, "mean_states_per_eV_per_atom_in_ranges_from_the_fermi_level": {"−1.5 to 0 eV": 1.4, "−0.3 to 0 eV": 0.57, "0 to 0.3 eV": 0.45, "0 to 1.5 eV": 0.09}, "shares_at_the_fermi_level_percent": {"F 2p": 92, "Zn 3d": 7, "the rest": 1}, "states_at_the_fermi_level_per_eV_per_atom_of_its_element": {"Zn 3d": 0.52, "F 2p": 0.75}}, "structure": {"cell": {"a": 5.844, "c": 7.181}, "sites": [["Rb", "1a", 0, 0, 0], ["Rb", "2d", "1/3", "2/3", 0.327], ["Li", "2d", "1/3", "2/3", 0.8854], ["Zn", "1b", 0, 0, 0.5], ["F", "3e", 0.5, 0, 0], ["F", "6i", 0.1539, 0.8461, 0.6529]], "relaxed_in": "r²SCAN", "starting_structure": "a calculated one from the Alexandria database"}, "ground_state": {"method": "r²SCAN", "program": "our DFT code", "energy_above_hull_meV_per_atom": 36, "magnetic_order": "ferromagnetic"}, "notes_on_the_results": {"notes": ["Within 1.5 eV of the Fermi level the density of states, per eV and atom and averaged over about 0.1 eV, is highest (2.30) at −1.45 eV. It stays above half of that from −1.83 to −0.68 eV, which reaches beyond those 1.5 eV. Within 1.5 eV of the Fermi level it is lowest (0.000) at the upper end of that range.", "The remaining notes are on the crystal's structure and ground state.", "The Zn ions lie on a symmetry axis and, by a rough count from the net moment, may have their d level partly filled. Uniform strains that split it led to no clearly lower state, but no run started from a Jahn–Teller distortion that alternates from ion to ion. So r²SCAN could have missed a gap that needs such a distortion, or an order of the orbitals or charges.", "The ground state's Fermi level lies about 0.3 eV below a gap of about 7.4 eV, with 2 holes between them for every 15 atoms."]}, "run_times": {"this_property": ["Our DFT code, r²SCAN single point with density of states (15 atoms, 245 k-points, 1,521-point k-mesh for the density of states, spin-polarised): 48 s on 16 vCPUs (Intel Xeon)."]}}